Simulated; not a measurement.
{"formula": "NaCm(CO3)2", "space_group": "Pmc2_1", "property": "relaxed structure and formation energy", "method": {"name": "r²SCAN", "program": "dft", "known_error": "On compounds of Pa to Cm in our tests, with or without rVV10, it missed over 50 measured formation enthalpies by 0.07 to 0.08 eV per atom and 147 volumes by 2.2% on average."}, "notes": ["DFT took every step of the relaxation. No distortion of lower symmetry was looked for, except any that an order of spins or orbitals brings, so the crystal may be unstable against one.", "The values with spin–orbit coupling rest on a further run, with no atom moved and the spins started along c. All the others leave it out. With Pa to Cm we haven't tested the coupling's effect on the formation energy against measurement, and it can differ much between functionals and between programs.", "The hull is built from a list of measured and predicted phases of these elements, in the same method. Most of those were relaxed by a learned potential and then loosely by DFT, which in a few left the potential's cell as it was.", "In our tests the cohesive energies of Th to Cm missed by up to 1 eV per atom.", "The density takes Cm's mass number as 247.", "A label such as C1 counts that element's sites, in the structure's order.", "Our list of phases has no other structure of this formula, so none was compared.", "Nearly all the compounds of Cm from which the hull is built are copies of like elements' compounds, so a missing competing phase is likelier than usual.", "Curium has no stable isotope, so this crystal is radioactive.", "Its gap is called direct or indirect in the zone of the magnetic cell, which is twice as large as the crystal's primitive cell and folds its bands.", "The gap in r²SCAN is typically 20 to 30% too narrow, by our tests.", "With spin–orbit coupling a gap in r²SCAN is usually too narrow, so it needn't be nearer the real one than the gap without.", "r²SCAN can choose the wrong magnetic order, or give one to a crystal that really has none."], "caution": "Some of these results are doubtful; see the notes after them.", "structure": {"cell": {"a": 5.115, "b": 6.348, "c": 7.035}, "sites": [["Na", "2a", 0, 0.0219, 0], ["Cm", "2b", 0.5, 0.3657, 0.2989], ["C", "2a", 0, 0.4678, 0.9701], ["C", "2b", 0.5, 0.0854, 0.7153], ["O", "2a", 0, 0.3544, 0.3846], ["O", "2b", 0.5, 0.2699, 0.6367], ["O", "4c", 0.2207, 0.3787, 0.0065], ["O", "4c", 0.2869, 0.0112, 0.2525]], "relaxed_in": "r²SCAN", "before_relaxation": {"source": "a guess, made by putting other elements into another crystal's structure, with its cell estimated from like compounds, by learned potentials and a fit to DFT's volumes", "space_group": "Pmc2_1", "cell": {"a": 5.097, "b": 6.312, "c": 7.038}, "sites": [["Na", "2a", 0, 0.0177, 0], ["Cm", "2b", 0.5, 0.3702, 0.3002], ["C", "2a", 0, 0.4637, 0.9708], ["C", "2b", 0.5, 0.0802, 0.7154], ["O", "2a", 0, 0.3581, 0.3867], ["O", "2b", 0.5, 0.2653, 0.637], ["O", "4c", 0.2208, 0.3748, 0.0066], ["O", "4c", 0.2874, 0.0163, 0.2525]]}}, "values": {"formation_energy_eV_per_atom": -2.224, "energy_above_hull_meV_per_atom": 0, "cohesive_energy_eV_per_atom": 5.94, "band_gap_eV": 4.09, "gap_is_direct": true, "least_direct_gap_eV": 4.09, "density_g_per_cm3": 5.67, "volume_Å3_per_atom": 11.42, "magnetic_order": "antiferromagnetic", "kind_of_order_is_decided_in_this_method": true, "net_moment_μB_per_formula_unit": 0.0, "formation_energy_with_spin_orbit_eV_per_atom": -2.213, "band_gap_with_spin_orbit_eV": 3.63, "dimensions_of_bonding": 3, "is_polar": true, "nearest_neighbours_Å": {"C–O": 1.28, "Na–O": 2.29, "Cm–O": 2.45}, "neighbours": {"Na": "7 O at 2.29 to 2.53 Å", "Cm": "10 O at 2.45 to 2.63 Å", "C1 and C2": "3 O at 1.28 to 1.29 Å", "O1 and O3": "1 C at 1.28 to 1.29 Å, 1 Na at 2.52 to 2.53 Å and 2 Cm at 2.51 to 2.63 Å", "O2": "1 C at 1.29 Å and 2 Cm at 2.45 and 2.58 Å", "O4": "1 C at 1.28 Å, 2 Na at 2.29 and 2.31 Å and 1 Cm at 2.52 Å"}, "shortest_distances_of_other_pairs_Å": {"Cm–C": 2.92, "Na–Na": 3.53, "Na–Cm": 3.82, "Cm–Cm": 3.91}}, "notes_on_the_results": {"notes": ["Through its 7 O, Na shares edges with 2 Na, 4 Cm and 1 C, and corners with 2 Cm and 5 C. Through its 10 O, Cm shares faces with 2 Cm, edges with 4 Na and 3 C, and corners with 2 Na, 2 Cm and 4 C. Through its 3 O, C1 shares edges with 1 Na and 2 Cm, and corners with 1 Na and 2 Cm. Through its 3 O, C2 shares an edge with 1 Cm, and corners with 4 Na and 2 Cm.", "The formation energy is relative to bcc Na, antiferromagnetic distorted double hcp Cm, graphite and O₂ molecules.", "The relaxed crystal is itself among the listed phases, one built by analogy with a form of NaNdC₂O₆.", "Its band edges weren't searched for again with spin–orbit coupling, so its gap with that may be too wide.", "The lowest mixture of other formulas isn't listed, since one of its compounds is held out so that predictions can be checked on it. It counts in the hull as any other does."]}, "run_times": {"relaxation_and_ground_state": ["r²SCAN single point, 12 runs (spin-polarised): from 23 s (20 atoms, 32 k-points, light settings) to 67 s (40 atoms, 16 k-points, light settings) on 4 vCPUs, summing to 7.3 min.", "r²SCAN single point, 7 runs (spin-polarised): from 12 s (40 atoms, 18 k-points, light settings) to 69 s (40 atoms, 90 k-points) on 16 vCPUs (AMD EPYC), summing to 3.2 min.", "r²SCAN relaxation (20 atoms, 48 k-points, spin-polarised, 10 steps): 1.7 min on 16 vCPUs (AMD EPYC).", "r²SCAN single point with band energies, 3 runs (40 atoms, spin-polarised): from 46 s (18 k-points, bands at 13 k-points) to 1.8 min (90 k-points, bands at 57 k-points) on 16 vCPUs (AMD EPYC), summing to 3.8 min.", "r²SCAN+SOC single point with band energies (40 atoms, 18 k-points, bands at 13 k-points): 4.3 min on 16 vCPUs (AMD EPYC).", "Together these used 4.0 vCPU-hours."]}}